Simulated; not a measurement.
{"subject": "4H-SiC with Al on 0.781% of the Si sites (3.8×10²⁰ cm⁻³)", "series": ["Dopants on 0.781% of the Si sites of 4H-SiC (3.8×10²⁰ cm⁻³)", "Al on Si in 4H-SiC"], "host": {"name": "4H-SiC", "space_group": "P6_3mc", "conventional_vectors_ang": {"a": [1.539, -2.665, 0.0], "b": [-3.078, 0.0, 0.0], "c": [0.0, 0.0, -10.077]}, "about": "Its lattice was relaxed beforehand in our DFT code, with r²SCAN.", "conduction_edge_at": "M", "valence_edge_at": "Γ"}, "cell": {"about": "One neutral dopant in a periodic cell with the undoped lattice, so the dopants form an ordered array, all of them substitutional, with no pairs, clusters or compensating defects. It doesn't show whether so much can be dissolved, or how much of it would be active in a real sample. In particular, one neutral dopant can't form a negative DX centre by taking another's electron.", "formula": "Si127C128Al", "nearest_dopants_apart_ang": 12.3, "vectors_ang": [[12.311, 0.0, 0.0], [-6.156, 10.662, 0.0], [0.0, 0.0, 20.154]]}, "structure": {"method": "r²SCAN in VASP 6.6.1 (our patched build), on a k-mesh of 3×3×3, through Γ, with our own optimiser. PBEsol first relaxed 12 starts with no symmetry in a cell of 72 atoms: the dopant on each of the 2 distinct sites, and on the best one or two, with its neighbours moved out or in, with a bond broken in either of two ways, and shaken. r²SCAN then relaxed the lowest few there, each with the symmetry that it nearly had, and the best once more with no symmetry and a bond stretched. The lowest, and up to three others that might be lower at this concentration, were then relaxed in this cell. A form with less symmetry is taken only if it's lower by about 0.03 eV. In r²SCAN, a dopant whose valence differs from the replaced atom's began with a moment, and unless one is given lost it, or was lower without it. A hybrid's own relaxation, which wasn't run, might trap a carrier that this leaves free.", "site": "Si 2b, beside 4 C (hexagonal)", "point_group": "3m", "keeps_the_site's_symmetry": true, "dopant's_move_ang": 0.01, "bonds_ang": ["C 1.972", "C 1.976", "C 1.976", "C 1.976"], "the_replaced_atom's_bonds_ang": ["C 1.886", "C 1.886", "C 1.886", "C 1.895"], "atoms_near_the_dopant_ang": ["Al 0.000 0.000 0.000", "C 0.000 0.000 1.972", "C 1.610 0.929 -0.670", "C -1.610 0.929 -0.670", "C 0.000 -1.859 -0.670", "Si -1.547 2.658 -0.013", "Si 1.529 -2.669 -0.013", "Si 3.076 0.011 -0.013", "Si 1.547 2.658 -0.013", "Si -3.076 0.011 -0.013", "Si -1.529 -2.669 -0.013", "Si 1.529 0.883 2.523", "Si -1.528 0.883 2.523", "Si 0.000 -1.765 2.523", "Si 1.548 0.894 -2.520", "Si -1.548 0.894 -2.520", "Si 0.000 -1.787 -2.520", "C -1.540 2.664 1.887", "C 1.537 -2.665 1.887", "C 3.077 0.002 1.887", "C 1.540 2.664 1.887", "C -3.077 0.002 1.887", "C -1.537 -2.665 1.887", "C 0.000 3.553 -0.639", "C 3.077 -1.776 -0.639", "C -3.077 -1.776 -0.639", "C 1.538 -0.888 -3.154", "C 0.000 1.777 -3.154", "C -1.538 -0.888 -3.154"], "other_forms": [{"energy_over_it_eV": 0.0, "site": "Si 2a, beside 4 C (quasi-cubic)", "point_group": "3m", "keeps_the_site's_symmetry": true, "dopant's_move_ang": 0.0, "bonds_ang": ["C 1.974", "C 1.976", "C 1.976", "C 1.976"]}], "notes": ["Another site or form lies close, and the other methods might prefer it."]}, "lattice_strain": {"method": "r²SCAN in VASP 6.6.1 (our patched build): the doped cell's stress, less the undoped cell's and corrected for the plane waves' cutoff and the forces left on its atoms, over the host's stiffness. This is the strain that would free the cell, to first order, averaged over the dopant's orientations. It includes the free carriers' own effect. The bands below are at the undoped lattice, and the gap's further change is the undoped host's under this strain, in r²SCAN.", "known_error": "Against measured lattices, for 17 dopants in Si, Ge, diamond, GaAs, GaSb and two oxides, the median error in the strain over the dopants' density was 0.25 Å³, or 9%, with every sign right, which passed our check. In those oxides, Nb's in SrTiO₃ was 1% too large, and Sn's in In₂O₃ 37% too small. It has no layered host.", "mean_linear_strain_percent": 0.044, "by_axis_percent": {"across c": 0.031, "along c": 0.071}, "linear_strain_over_the_dopants'_density_ang3": 1.17, "gap's_further_change_eV": -0.003}, "bands": {"method": "Each method is a self-consistent run in VASP 6.6.1 (our patched build) on the structure above, with a Gaussian smearing of 0.08 eV and no spin–orbit coupling. Our own script unfolds its orbitals by projecting them on the host's Bloch states. A doped cell's band edge is where most of the weight of the host's edge state has gone, so the dopant's own states may lie in the gap beyond it. Where the dopant splits degenerate states, an edge or valley is the mean of those that fold onto one k-point of the cell. Changes are from the same cell with no dopant, and an edge's own shift is against the mean potential at the cores of the host's atoms beyond the dopant's neighbours. A share on an atom is that of the weight within all the atoms' spheres. Carriers count as free where over half of their orbital (or 35%, if that gives a whole number of them) lies on the host's few states nearest the edge, or nearly all on its nearest dozen, and the edge itself holds some. Two filled orbitals that share one such state evenly count as one. The plane waves reach 430 eV, with the PAW files Al_GW, C_GW and Si_GW. The undoped host's Fermi surface for that many carriers comes from fine k-meshes of its primitive cell, in the same method, at 0 K, and gives the rigid bands' values. The unfolded band's shift and slope at 2 pairs of k-points then give the values with the dopant, and those with the same carriers in a uniform background in its place. Those points lie away from the array's Bragg planes, on HSE06's surface for the nearest of 0.5, 1, 2 or 3 carriers in the cell. An ordered array also slows an orbital just by mixing in the host's states that it folds nearby, as a random alloy wouldn't. So the slope is divided by that which the same mixture of up to 14 of the nearest would have in the rigid bands. The Fermi level and the edges keep the array's repulsion between those states, except among nearly level ones, whose mean is taken. The optical mass is ne²/ε₀ωp², with ωp unscreened, so a measured plasma edge lies lower by about √ε∞. It has no enhancement by phonons. None of these functionals has the carriers' dynamical screening, which narrows a real doped crystal's gap, and only the hybrid has part of their exchange. The array folds host states near the valence edge onto each other, and the dopant's self-consistent potential mixes them. The scattering potential is the root-mean-square matrix element between those that first become nearly level, about 0.06 eV from the edge and 0.31 Å⁻¹ apart, times the cell's volume. Where a second band is nearly level at the same wavevector, the mean includes the element with it too, which may be zero by symmetry. In the Born approximation the rate of scattering between them goes as its square. It isn't a mobility, and says nothing of scattering between other states. It's left out where the dopant mixes them strongly with further levels.", "known_error": "The masses missed our check against measured plasma energies: for 10 pairs of host and dopant, HSE06's median error was 32%, and the meta-GGAs' 19 to 34%. In HSE06, Mo in In₂O₃ got no mass, and counts as a miss. P in Ge was within 1%, Sn in In₂O₃ about 10% too light, C in GaAs 45% too heavy, and Nb in SrTiO₃ 65% too light. Two labs' masses for Al in ZnO themselves differ by a factor of 1.8. The rise of the absorption edge, or of the Fermi level over the valence edge, missed our check: for 10 donors in oxides and GaN, HSE06's was always above the measured one, by a median of 0.24 eV, or 82%, and the meta-GGAs' by 0.23 to 0.29 eV. It had the right order in 39 of the 41 pairs of one lab's samples that differ by over 0.05 eV. The gap's narrowing by carriers missed our check: for Si in β-Ga₂O₃ and Zn in GaAs, HSE06 gave only about 12% of that inferred from measurements, and the meta-GGAs about 5%. In our tests on F in ZnO and Al in Si, a cutoff of 620 eV with finer grids moved the meta-GGAs' change of gap, Fermi level and mass by at most 1%. For Al in 54 atoms of Si, a finer k-mesh moved HSE06's by 3%, 1% and under 1%. The array's shape matters. For 147 dopants in two shapes of cell, scaled to one concentration, r²SCAN's change of gap differed by a median of 0.012 eV (28% of it), and for one in ten by over 0.04 eV, or more than its own size. Between two shapes of cell, for 120 donors and acceptors in r²SCAN, the dopant's effect on the Fermi level differed by a median of 0.006 eV (2% of its depth), and for one in ten by over 0.04 eV (9%). Its effect on the mass differed by under 4% of the mass for nine in ten.", "r²SCAN, a meta-GGA": {"k_mesh": "3×3×3, through Γ", "spin": "It was run without spin.", "outcome": "Each dopant gives 1 free hole to the host's valence band, or 3.8×10²⁰ cm⁻³.", "undoped_gap_eV": 2.605, "gap_change_eV": -0.041, "conduction_edge": {"shift_eV": 0.017, "weight_kept_percent": 99, "on_the_dopant_percent": 0.2}, "valence_edge": {"shift_eV": 0.058, "weight_kept_percent": 83, "on_the_dopant_percent": 1.4, "split_between": [{"shift_eV": -0.155, "weight_percent": 15}, {"shift_eV": 0.058, "weight_percent": 83}]}, "free_holes": {"with_the_dopant": {"fermi_level_below_the_valence_edge_eV": 0.072, "fermi_level_below_the_conduction_edge_eV": 2.636, "optical_mass_in_electron_masses": 1.23, "unscreened_plasma_energy_eV": 0.65}, "undoped_in_a_uniform_background": {"gap_change_eV": 0.01, "fermi_level_below_the_valence_edge_eV": 0.085, "optical_mass_in_electron_masses": 1.18, "unscreened_plasma_energy_eV": 0.664}, "undoped_with_rigid_bands": {"fermi_level_below_the_valence_edge_eV": 0.085, "optical_mass_in_electron_masses": 1.18, "optical_mass_by_axis": {"across c": 1.17, "along c": 1.21}, "unscreened_plasma_energy_eV": 0.664, "states_at_the_fermi_level_per_eV_cm3": 6.7e+21}, "rigid_bands'_change_with_spin_orbit_coupling": {"fermi_level's_depth_eV": 0.004, "optical_mass_percent": 1}}, "band_at_the_fermi_surface": {"slope_over_the_undoped_band's": 0.96, "at_each_pair_of_k_points": [0.96, 0.96], "with_only_the_seven_nearest_put_down_to_the_array": 0.96, "with_the_array's_own_slowing": 0.76, "weight_kept_percent": 70, "on_the_dopant_percent": 1.9, "mostly_in_its_shell": "p", "on_the_replaced_atom_when_undoped_percent": 0.2}}, "TASK, a meta-GGA made for band gaps": {"k_mesh": "3×3×3, through Γ", "spin": "It was run without spin.", "outcome": "Each dopant gives 1 free hole to the host's valence band, or 3.8×10²⁰ cm⁻³.", "undoped_gap_eV": 2.955, "gap_change_eV": -0.041, "conduction_edge": {"shift_eV": 0.018, "weight_kept_percent": 99, "on_the_dopant_percent": 0.2}, "valence_edge": {"shift_eV": 0.058, "weight_kept_percent": 84, "on_the_dopant_percent": 1.3, "split_between": [{"shift_eV": -0.166, "weight_percent": 15}, {"shift_eV": 0.058, "weight_percent": 84}]}, "free_holes": {"with_the_dopant": {"fermi_level_below_the_valence_edge_eV": 0.073, "fermi_level_below_the_conduction_edge_eV": 2.988, "optical_mass_in_electron_masses": 1.18, "unscreened_plasma_energy_eV": 0.666}, "undoped_in_a_uniform_background": {"gap_change_eV": 0.01, "fermi_level_below_the_valence_edge_eV": 0.087, "optical_mass_in_electron_masses": 1.13, "unscreened_plasma_energy_eV": 0.679}, "undoped_with_rigid_bands": {"fermi_level_below_the_valence_edge_eV": 0.087, "optical_mass_in_electron_masses": 1.13, "optical_mass_by_axis": {"across c": 1.13, "along c": 1.12}, "unscreened_plasma_energy_eV": 0.679, "states_at_the_fermi_level_per_eV_cm3": 6.5e+21}}, "band_at_the_fermi_surface": {"slope_over_the_undoped_band's": 0.96, "at_each_pair_of_k_points": [0.96, 0.96], "with_only_the_seven_nearest_put_down_to_the_array": 0.96, "with_the_array's_own_slowing": 0.77, "weight_kept_percent": 72, "on_the_dopant_percent": 1.7, "mostly_in_its_shell": "p", "on_the_replaced_atom_when_undoped_percent": 0.2}}, "LAK, a meta-GGA made for gaps and bonding": {"k_mesh": "3×3×3, through Γ", "spin": "It was run without spin.", "outcome": "Each dopant gives 1 free hole to the host's valence band, or 3.8×10²⁰ cm⁻³.", "undoped_gap_eV": 3.008, "gap_change_eV": -0.045, "conduction_edge": {"shift_eV": 0.017, "weight_kept_percent": 99, "on_the_dopant_percent": 0.2}, "valence_edge": {"shift_eV": 0.061, "weight_kept_percent": 82, "on_the_dopant_percent": 1.5, "split_between": [{"shift_eV": -0.157, "weight_percent": 16}, {"shift_eV": 0.061, "weight_percent": 82}]}, "free_holes": {"with_the_dopant": {"fermi_level_below_the_valence_edge_eV": 0.072, "fermi_level_below_the_conduction_edge_eV": 3.036, "optical_mass_in_electron_masses": 1.22, "unscreened_plasma_energy_eV": 0.652}, "undoped_in_a_uniform_background": {"gap_change_eV": 0.01, "fermi_level_below_the_valence_edge_eV": 0.087, "optical_mass_in_electron_masses": 1.17, "unscreened_plasma_energy_eV": 0.667}, "undoped_with_rigid_bands": {"fermi_level_below_the_valence_edge_eV": 0.087, "optical_mass_in_electron_masses": 1.17, "optical_mass_by_axis": {"across c": 1.17, "along c": 1.18}, "unscreened_plasma_energy_eV": 0.668, "states_at_the_fermi_level_per_eV_cm3": 6.7e+21}}, "band_at_the_fermi_surface": {"slope_over_the_undoped_band's": 0.95, "at_each_pair_of_k_points": [0.96, 0.95], "with_only_the_seven_nearest_put_down_to_the_array": 0.95, "with_the_array's_own_slowing": 0.75, "weight_kept_percent": 69, "on_the_dopant_percent": 2.0, "mostly_in_its_shell": "p", "on_the_replaced_atom_when_undoped_percent": 0.2}, "notes": ["The mass with the dopant is rough, and may change much with the cell, since the band keeps only 69% of its weight at the sampled k-points."]}, "no_result": {"HSE06": "It wasn't run in this cell."}}, "run_times": ["PBEsol relaxation of a doped cell in VASP, 12 runs (72 atoms): 121 to 428 s each on 8 vCPUs (AMD EPYC, Intel Xeon).", "r²SCAN relaxation of a doped cell in VASP, 5 runs (72 to 256 atoms): 472 to 11,700 s each on 32 vCPUs (AMD EPYC).", "r²SCAN bands of the doped cell in VASP (256 atoms): 3,264 s on 32 vCPUs (AMD EPYC).", "r²SCAN bands of the undoped cell in VASP (256 atoms): 3,751 s on 32 vCPUs (AMD EPYC).", "r²SCAN bands of the undoped cell with carriers in a uniform background in VASP (256 atoms): 3,068 s on 32 vCPUs (AMD EPYC).", "TASK bands of the doped cell in VASP (256 atoms): 3,199 s on 32 vCPUs (Intel Xeon).", "TASK bands of the undoped cell in VASP (256 atoms): 2,462 s on 32 vCPUs (AMD EPYC).", "TASK bands of the undoped cell with carriers in a uniform background in VASP (256 atoms): 2,646 s on 32 vCPUs (AMD EPYC).", "LAK bands of the doped cell in VASP (256 atoms): 3,753 s on 32 vCPUs (AMD EPYC).", "LAK bands of the undoped cell in VASP (256 atoms): 3,031 s on 32 vCPUs (AMD EPYC).", "LAK bands of the undoped cell with carriers in a uniform background in VASP (256 atoms): 3,905 s on 32 vCPUs (Intel Xeon).", "r²SCAN stress of the doped cell in VASP (256 atoms): 4,650 s on 32 vCPUs (AMD EPYC).", "r²SCAN stress of the undoped cell in VASP (256 atoms): 3,316 s on 32 vCPUs (AMD EPYC)."]}